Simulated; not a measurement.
{"formula": "YNpBr6", "space_group": "C2", "property": "magnetic ground state among collinear orders", "method": {"name": "r²SCAN+rVV10", "program": "dft", "known_error": "On compounds of Ce, Yb and the actinides in our tests, it told rightly whether a magnet has a net moment or is an antiferromagnet in 29 of 41, and gave moments to 30 of 43 that have no magnetic order."}, "notes": ["The moments are spins alone, and a site's is that within a sphere whose radius is about 0.4 of its atom's shortest bond.", "The values with spin–orbit coupling rest on a further run, with no atom moved and the spins started along c. All the others leave it out. A small change in an actinide's spin doesn't show that the coupling matters little.", "A partly filled 5f shell has several states in r²SCAN, and a calculation can end in one that is up to 0.1 eV per atom above the lowest, with another gap and another ranking of the magnetic orders.", "The moments on neptunium are the spins alone, without the orbital moment, which opposes the spin and is usually as large or larger. The real moments on neptunium, and their order, may be quite different, or they may vanish.", "r²SCAN puts the filled 5f levels of neptunium too high and the empty ones too low, so the real gap may be much wider than r²SCAN's, as it was by 1.5 to 2 eV in our tests of three dioxides.", "With spin–orbit coupling a gap in r²SCAN+rVV10 is usually too narrow, so it needn't be nearer the real one than the gap without."], "caution": "Some of these results are doubtful; see the notes after them.", "values": {"magnetic_order": "ferromagnetic", "kind_of_order_is_decided_in_this_method": false, "net_moment_μB_per_formula_unit": 4.0, "magnetisation_T": 0.16, "site_moments_μB": {"Np": 3.75}, "with_spin_orbit": {"sizes_of_spin_moments_μB": {"Np": 3.62}, "net_spin_moment_μB_per_formula_unit": 3.88}, "without_it_on_the_same_k_points": {"sizes_of_spin_moments_μB": {"Np": 3.75}, "net_spin_moment_μB_per_formula_unit": 4.0}, "list_of_orders": [{"order": "parallel spins", "energy_meV_per_magnetic_atom": 0}, {"order": "spins opposed in all of the Np–Np pairs at 6.77 Å and none at 7.20 Å", "energy_meV_per_magnetic_atom": 0.4}, {"order": "spins opposed in none of the Np–Np pairs at 6.77 Å and half at 7.20 Å", "energy_meV_per_magnetic_atom": 0.4}, {"order": "spins opposed in all of the Np–Np pairs at 6.77 Å and half at 7.20 Å", "energy_meV_per_magnetic_atom": 0.5}]}, "structure": {"cell": {"a": 7.316, "b": 12.401, "c": 6.77, "beta": 110.78}, "sites": [["Y", "2a", 0, 0, 0], ["Np", "2a", 0, 0.3357, 0], ["Br", "4c", 0.2324, 0.163, 0.2552], ["Br", "4c", 0.2315, 0.9969, 0.7495], ["Br", "4c", 0.2504, 0.3426, 0.7506]], "relaxed_in": "r²SCAN+rVV10", "starting_structure": "a calculated one from the Open Quantum Materials Database"}, "ground_state": {"method": "r²SCAN+rVV10", "program": "dft", "energy_above_hull_meV_per_atom": 47}, "notes_on_the_results": {"notes": ["By their coarse meshes of k-points, the list's energies can be several meV off.", "The lowest orders that were compared lie within 1 meV per magnetic atom of each other, so in this method the crystal would order only below about 10 K, if at all, unless other pairs of spins couple more strongly.", "The magnetic order is undecided, since the lowest states are too close to rank with confidence. One of them has opposed spins and no net moment, and the values are for another.", "This is the lowest state found from six collinear starts. The list's distances and energies, per Np, are from rougher runs with fewer k-points, on the structure relaxed from parallel spins. With the full k-points, and relaxed only where that promised a gain, the best other state lies 0.1 meV per Np higher. In the rougher runs, an opposed order at +0.4 meV per Np has a gap in r²SCAN+rVV10 that is 0.08 eV wider than parallel spins'. The list leaves out further states, from +0.5 up."]}}